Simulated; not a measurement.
{"formula": "Sr2Ga", "space_group": "C2/m", "property": "magnetic ground state among collinear orders", "method": {"name": "r²SCAN+rVV10", "program": "dft", "known_error": "On metals with no moment on V to Ni or in an f shell in our tests, it told rightly whether a magnet has a net moment or is an antiferromagnet in 4 of 7, gave moments to 7 of 18 that have no magnetic order, and made weak magnets' moments several times too large. Its competing phases and elements may have used one too. Put on one zero, their energies agreed within 0.13 meV per atom in nine of ten, but about one magnetic run in fifty ended in another state."}, "notes": ["The moments are spins alone, and a site's is that within a sphere whose radius is about 0.4 of its atom's shortest bond."], "caution": "Some of these results are doubtful; see the notes after them.", "structure": {"cell": {"a": 16.431, "b": 4.426, "c": 6.62, "beta": 101.14}, "sites": [["Sr", "4i", 0.0852, 0, 0.2895], ["Sr", "4i", 0.3408, 0, 0.1774], ["Ga", "4i", 0.2659, 0, 0.6181]], "relaxed_in": "r²SCAN+rVV10", "starting_structure": "a calculated one from the Alexandria database"}, "values": {"magnetic_order": "antiferromagnetic", "kind_of_order_is_decided_in_this_method": true, "net_moment_μB_per_formula_unit": 0.0, "site_moments_μB": {"Ga": [0.08, -0.08]}, "list_of_orders": [{"order": "the ground state's order", "energy_meV_per_magnetic_atom": -30}, {"order": "parallel spins", "energy_meV_per_magnetic_atom": 0}, {"order": "no moments", "energy_meV_per_magnetic_atom": 20}]}, "ground_state": {"method": "r²SCAN+rVV10", "program": "dft", "energy_above_hull_meV_per_atom": 8}, "notes_on_the_results": {"notes": ["By their coarse meshes of k-points, the list's energies can be several meV off.", "Only estimates put some other structures of this formula higher, so one may still be lower. They rest partly on a stored DFT result in the DFT code's r²SCAN, shifted by a fit to the scale of the DFT code's r²SCAN+rVV10, and partly on a structure that a learned potential relaxed, and DFT didn't.", "Spins are opposed in all of the Ga–Ga pairs at 2.70 Å. The spins form alternating (010) layers, 2.2 Å apart. Only some starts reach its moments, and DFT often gives such a metal moments that the real one lacks, so this one's may not be real.", "This is the lowest state found from seven collinear starts. The list's distances and energies, per Ga, are from rougher runs with fewer k-points, on the structure relaxed from parallel spins. With the two compared states relaxed and with the full k-points, this state lies 34 meV per Ga below parallel spins."]}}